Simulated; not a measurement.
{"formula": "Ca3Ag2Sn3", "space_group": "Cmcm", "property": "plasma frequency and Fermi velocity", "method": {"name": "r²SCAN", "program": "The DFT code and BoltzTraP2 26.3.1", "known_error": "In our tests on 28 metals, its plasma frequencies missed the measured ones by 13% in the median and were mostly too high, most of all in the magnets Fe and FeSn, at 1.7 and 2.6 times the measured."}, "notes": ["BoltzTraP2 interpolated the bands from 4363 irreducible k-points. The sums over the Fermi surface are at 300 K, without spin–orbit coupling. The plasma frequency is Drude's, unscreened. All electrons are taken to have one mean free path λ, which isn't calculated. Correlations that make electrons heavier are left out."], "values": {"plasma_frequency_eV": 3.26, "rms_fermi_velocity_1e5_m_per_s": 5.34, "resistivity_times_mean_free_path_1e-16_ohm_m2": 25.9, "lowest_plasma_frequency_eV": 2.78, "highest_plasma_frequency_eV": 4.03, "resistivity_times_mean_free_path_along_best_axis_1e-16_ohm_m2": 16.9, "resistivity_times_mean_free_path_along_worst_axis_1e-16_ohm_m2": 36.3}, "structure": {"cell": {"a": 4.716, "b": 11.3, "c": 15.71}, "sites": [["Ca", "4c", 0, 0.1401, 0.25], ["Ca", "8f", 0, 0.411, 0.1102], ["Ag", "8f", 0, 0.2919, 0.6019], ["Sn", "4c", 0, 0.8484, 0.25], ["Sn", "8f", 0, 0.1152, 0.0396]], "relaxed_in": "r²SCAN", "starting_structure": "a calculated one from the Alexandria database"}, "ground_state": {"method": "r²SCAN", "program": "dft", "energy_above_hull_meV_per_atom": 29, "magnetic_order": "none"}, "notes_on_the_results": {"notes": ["The plasma frequency is 4.03 eV along a, 2.80 along c and 2.78 along b, with a root mean square of 3.26. On their own k-mesh, these sums have 0.37 states per eV and atom at the Fermi level.", "The resistivity times λ is 16.9 × 10⁻¹⁶ Ω m² along a, 34.8 along b and 36.3 along c, with a harmonic mean of 25.9."]}, "run_times": {"this_property": ["r²SCAN single point with band energies, 15 runs (16 atoms, 120 k-points): from 16 s (bands at 42 k-points) to 1.9 min (bands at 1,091 k-points) on 16 vCPUs (AMD EPYC), summing to 16 min.", "BoltzTraP2, band interpolation and Boltzmann transport, 5 runs (16 atoms, 8 bands): from 3 s (42 irreducible k-points) to 16 s (1,571 irreducible k-points) on 4 vCPUs (AMD EPYC), summing to 32 s.", "BoltzTraP2, band interpolation and Boltzmann transport (16 atoms, 8 bands, 4,363 irreducible k-points): 75 s on 32 vCPUs (AMD EPYC).", "Together these used 5.0 vCPU-hours."]}}